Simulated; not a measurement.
{"formula": "CrTeCl", "space_group": "P3m1", "property": "relaxed structure and formation energy", "method": {"name": "r²SCAN+rVV10", "program": "dft", "known_error": "On layered crystals in our tests, it missed measured formation enthalpies by 0.08 eV per atom and volumes by 1.9% on average. Its competing phases and elements may have used any of our builds. Put on one zero, their energies agreed within 0.13 meV per atom in nine of ten, but about one magnetic run in fifty ended in another state."}, "notes": ["A learned potential took the relaxation's first steps, and DFT finished it. No distortion of lower symmetry was looked for, except any that an order of spins or orbitals brings, so the crystal may be unstable against one.", "The values with spin–orbit coupling rest on a further run, with no atom moved and the spins started along c. All the others leave it out.", "The hull is built from a list of measured and predicted phases of these elements, in the same method. Most of those were relaxed by a learned potential and then loosely by DFT, which in a few left the potential's cell as it was.", "In our tests the cohesive energies of 22 transition metals missed by 0.4 eV per atom on average, and a compound carries its elements' errors in proportion.", "A label such as Cr1 counts that element's sites, in the structure's order.", "Its gap is called direct or indirect in the zone of the magnetic cell, which is twice as large as the crystal's primitive cell and folds its bands.", "Without a U, the gap in r²SCAN+rVV10 of a compound with moments on an open d shell can be several times too narrow.", "With spin–orbit coupling a gap in r²SCAN+rVV10 is usually too narrow, so it needn't be nearer the real one than the gap without.", "r²SCAN+rVV10 can choose the wrong magnetic order, or give one to a crystal that really has none."], "structure": {"cell": {"a": 3.694, "c": 12.424}, "sites": [["Cr", "1a", 0, 0, 0], ["Cr", "1b", "1/3", "2/3", 0.458], ["Te", "1a", 0, 0, 0.5865], ["Te", "1c", "2/3", "1/3", 0.8713], ["Cl", "1b", "1/3", "2/3", 0.1092], ["Cl", "1c", "2/3", "1/3", 0.3486]], "relaxed_in": "r²SCAN+rVV10", "before_relaxation": {"source": "a calculated one from the Alexandria database", "space_group": "Cm", "cell": {"a": 6.424, "b": 3.708, "c": 13.517, "beta": 91.53}, "sites": [["Cr", "2a", 0, 0, 0], ["Cr", "2a", 0.2933, 0, 0.473], ["Te", "2a", 0.3266, 0, 0.882], ["Te", "2a", 0.6333, 0, 0.5911], ["Cl", "2a", 0.6723, 0, 0.1013], ["Cl", "2a", 0.9545, 0, 0.3718]]}}, "values": {"formation_energy_eV_per_atom": -0.947, "energy_above_hull_meV_per_atom": 14, "cohesive_energy_eV_per_atom": 3.47, "band_gap_eV": 0.68, "gap_is_direct": false, "least_direct_gap_eV": 1.69, "density_g_per_cm3": 4.87, "volume_Å3_per_atom": 24.46, "magnetic_order": "antiferromagnetic", "kind_of_order_is_decided_in_this_method": true, "net_moment_μB_per_formula_unit": 0.0, "formation_energy_with_spin_orbit_eV_per_atom": -0.943, "band_gap_with_spin_orbit_eV": 0.44, "dimensions_of_bonding": 2, "is_polar": true, "nearest_neighbours_Å": {"Cr–Cl": 2.53, "Cr–Te": 2.66}, "neighbours": {"Cr1": "3 Cl at 2.53 Å and 3 Te at 2.67 Å [CrCl₃Te₃ octahedron, angles 88 to 94°]", "Cr2": "3 Cl at 2.53 Å and 3 Te at 2.66 Å [CrCl₃Te₃ octahedron, angles 88 to 94°]", "Te1": "3 Cr at 2.66 Å", "Te2": "3 Cr at 2.67 Å", "Cl1": "3 Cr at 2.53 Å", "Cl2": "3 Cr at 2.53 Å"}, "shortest_distances_of_other_pairs_Å": {"Cr–Cr": 3.69}, "lowest_mixture_of_other_formulas": [{"formula": "Cr2Te3", "space_group": "P-31c", "share_of_atoms": 0.556, "formation_energy_eV_per_atom": -0.454, "structure_is_from": "the Materials Project"}, {"formula": "CrCl3", "space_group": "R-3", "share_of_atoms": 0.444, "formation_energy_eV_per_atom": -1.594, "structure_is_from": "the Materials Project"}], "energy_above_that_mixture_meV_per_atom": 14}, "notes_on_the_results": {"notes": ["The crystal's relaxation began in space group Cm with 6 atoms in the primitive cell, and ended within 0.03 Å of the higher symmetry of space group P3m1.", "Through its 3 Te and 3 Cl, each Cr shares edges with 6 Cr.", "The strongest bonds, judged by their lengths, form layers, and the shortest contact between those is Cl–Cl at 3.66 Å.", "The formation energy is relative to antiferromagnetic bcc Cr, trigonal Te and Cl₂ molecules.", "No other structure of this formula was found to lie lower."]}, "run_times": {"relaxation_and_ground_state": ["The learned potential PET-OMat, first guess at the structure, which DFT may not use (6 atoms): 7 s on 4 vCPUs (AMD EPYC).", "r²SCAN+rVV10 single point, 3 runs (6 atoms, spin-polarised): from 9 s (60 k-points) to 12 s (128 k-points, light settings) on 4 vCPUs (AMD EPYC), summing to 33 s.", "r²SCAN+rVV10 single point, 18 runs (spin-polarised): from 4 s (12 atoms, 64 k-points, light settings) to 29 s (24 atoms, 60 k-points, light settings) on 16 vCPUs, summing to 3.7 min.", "r²SCAN+rVV10 relaxation, 11 runs (spin-polarised): from 10 s (6 atoms, 128 k-points, 2 steps) to 68 s (24 atoms, 20 k-points, 7 steps) on 16 vCPUs, summing to 3.8 min.", "r²SCAN+rVV10 single point with band energies, 4 runs (12 atoms, spin-polarised): from 13 s (49 k-points, bands at 15 k-points) to 64 s (120 k-points, bands at 138 k-points) on 16 vCPUs (Intel Xeon), summing to 1.9 min.", "r²SCAN+rVV10+SOC single point with band energies, 2 runs (12 atoms, 49 k-points): 18 s (bands at 15 k-points) and 24 s (with a search for the band edges over many further k-points) on 16 vCPUs.", "Together these used 2.8 vCPU-hours."]}}